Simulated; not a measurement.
{"formula": "Sc5Ru4Pd", "space_group": "P4/mmm", "property": "Bader charges", "method": {"name": "r²SCAN, with Bader's analysis of the density", "program": "our DFT code", "known_error": "In our tests on over 100 crystals, our DFT code's and VASP's mean charges of an element differed by 0.01 e in the median, and by about 0.3 e at most, in perchlorates, where our DFT code's match a calculation with all the electrons."}, "notes": ["Sites are numbered by element in the order of the structure's list, and are given only where an element's atoms differ by 0.05 e or more.", "A Bader charge is not an oxidation state: in a salt it's usually smaller, and in an alloy it also counts how the atoms share the space.", "Our own script averages the atoms' charges, and gives any maximum of the density on a bond between two like atoms of a non-metal or metalloid to those atoms.", "Electrons between the atoms, as in an electride, count as an atom's unless the density has a maximum there."], "structure": {"cell": {"a": 3.219, "c": 15.976}, "sites": [["Sc", "1a", 0, 0, 0], ["Sc", "2g", 0, 0, 0.1976], ["Sc", "2g", 0, 0, 0.3928], ["Ru", "2h", 0.5, 0.5, 0.0999], ["Ru", "2h", 0.5, 0.5, 0.3009], ["Pd", "1d", 0.5, 0.5, 0.5]], "relaxed_in": "r²SCAN", "starting_structure": "a calculated one from the Alexandria database"}, "values": {"mean_charges_e": {"Sc": 1.5, "Ru": -1.54, "Pd": -1.33}, "charges_of_unlike_sites_e": {"Ru1": -1.51, "Ru2": -1.57}, "mean_basin_volumes_Å3": {"Sc": 10.2, "Ru": 22.9, "Pd": 23.1}}, "ground_state": {"method": "r²SCAN", "program": "our DFT code", "energy_above_hull_meV_per_atom": 4, "magnetic_order": "none"}, "run_times": {"this_property": ["Our DFT code, r²SCAN single point with Bader charges (10 atoms, 512 k-points): 23 s on 4 vCPUs (AMD EPYC)."]}}